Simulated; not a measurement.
{"formula": "CsAgSiO3", "space_group": "C2/m", "property": "band gap", "method": {"name": "HSE06, without phonons or spin–orbit coupling, but for the values that name the coupling", "program": "dft", "known_error": "In our tests on 80 compounds of Cu or Ag, HSE06 missed the measured gap by 0.35 eV on average, and was usually too narrow."}, "notes": ["Coordinates of k are in the reciprocal axes of the conventional cell."], "values": {"band_gap_eV": 3.64, "gap_type": "direct", "valence_top_at": "Γ", "conduction_bottom_at": "Γ", "least_direct_gap_eV": 3.64, "band_gap_with_spin_orbit_eV": 3.63}, "structure": {"cell": {"a": 12.446, "b": 6.106, "c": 7.696, "beta": 117.65}, "sites": [["Cs", "4i", 0.1824, 0, 0.6709], ["Ag", "4g", 0, 0.2513, 0], ["Si", "4i", 0.4666, 0, 0.6236], ["O", "4i", 0.3972, 0, 0.3752], ["O", "8j", 0.061, 0.2749, 0.2978]], "relaxed_in": "r²SCAN", "starting_structure": "a calculated one from the Alexandria database"}, "ground_state": {"method": "r²SCAN", "program": "dft", "energy_above_hull_meV_per_atom": 85, "band_gap_eV": 2.69, "magnetic_order": "none"}, "notes_on_the_results": {"notes": ["The valence bands are as high at the zone-boundary point k = (1, 0, −0.5), to within 0.01 eV.", "The gap with spin–orbit coupling is HSE06's, less the 0.01 eV that the coupling takes from the gap in r²SCAN on this structure."]}, "run_times": {"this_property": ["HSE06 single point with band energies (12 atoms, 36 k-points, bands at 2 k-points): 9 s on 16 vCPUs (AMD EPYC).", "r²SCAN+SOC single point with band energies (12 atoms, 36 k-points, with a search for the band edges over many further k-points): 7 s on 16 vCPUs (AMD EPYC).", "Together these used 4.3 vCPU-minutes.", "Of these, the runs added for a study of the band edges with spin–orbit coupling (methods run: r²SCAN+SOC) used 1.9 vCPU-minutes.", "A calculation may also rest on runs that weren't added for it."]}}